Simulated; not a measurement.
{"fragment": "cyclo[C(O)CCHCHCH]", "formula": "C5H3O", "face": "Cu(111)", "about": "Part of a network of reactions for the thermal atomic layer deposition of Cu on itself. The slab was cut from the crystal at rev-vdW-DF2's lattice (a = 3.608 Å), and is 6.2 Å thick, with its lowest 50% of atoms held. In rev-vdW-DF2's tests of this slab with Cl, CO and an adatom, a finer k-mesh than the energies' moved an energy of adsorption by up to 0.02 eV (1.4%), a wider cell (where the site was the same) by 0.03 eV (2.2%), and more held layers by 0.04 eV (3.0%), where the percentages are of those energies' mean size.", "method": "Plane-wave PAW DFT. rev-vdW-DF2 made the structures and vibrations, from starts that learned potentials proposed, and r²SCAN+rVV10, optB88-vdW and RPBE are single points on those structures. optB88-vdW is close kin to rev-vdW-DF2, so their agreement shows little, and RPBE has no dispersion, so it binds large fragments too weakly. A star marks what is adsorbed. Each fragment is alone in its cell on a clean face, where a film that grows is crowded and rough. Energies are electronic, with no zero-point energy unless they say so. The slab is Cu64, with its lowest 32 atoms held, in a cell of 0.90 nm² by 25 Å, with a dipole correction. Its k-mesh is 2×2 shifted for structures and 4×4 shifted for energies, which are extrapolated from a Gaussian smearing of 0.2 eV. Each energy had a search for lower electronic states. rev-vdW-DF2's also tested for a magnet, and the other methods have spin only where it found one. Free molecules and solids were relaxed in rev-vdW-DF2 too, in cells and meshes of their own, and each method has one cutoff for them and the slab. Atoms count as bonded within 1.22 times the sum of their covalent radii plus 0.1 Å, and hollows of different stacking aren't told apart. Wavenumbers are with the slab held still, so by the reduced mass the stretch of a bond to one of its atoms is too low, by up to about half where that atom is much the lighter.", "search": "The learned potential PET-MAD relaxed 112 starts, which were made by docking it at random sites. It then tried 96 changes to the lowest. Another learned potential relaxed 144 more starts. DFT relaxed 5 of the proposed structures.", "known_errors": ["Against 9 binding energies of H, O and small molecules on Ru, Rh and Ir, derived from measurements, the mean absolute error was 0.33 eV (29% of the mean size) in rev-vdW-DF2, 0.49 (43%) in r²SCAN+rVV10, 0.33 (29%) in optB88-vdW and 0.29 (25%) in RPBE. In rev-vdW-DF2, all of them were too strong. RPBE's error is mostly that of NH₃ and two alkanes, which it binds too weakly or not at all. In rev-vdW-DF2, 7 differences between them of over 0.2 eV (0.61 on average) were 25% off, and 100% had the right sign. So rev-vdW-DF2 missed our pass mark (0.2 eV and 25%, with differences under 50% off and 85% right in sign). Trends between faces are barely tested. No measured case had a halogen, a precursor or a large ligand, or was on Mo or a compound.", "A random 75 early fragments were searched again, about three times as hard and from another seed. In rev-vdW-DF2 that found a state over 0.1 eV lower (3% of a mean formation energy) in 6 of them, by at most 0.8 eV. The larger ones among them had had about 50 to 65 starts on PET-MAD, where later ones have 112."], "first_starts_that_became_something_else_on_PET-MAD": {"cyclo[C(CH)C(O)CHCH]*": 2, "[O][C]1[C][CH]2[CH][CH]12*": 1}, "formation_energy_eV": {"reaction": "H2O(g) + 5 CH4(g) → cyclo[C(O)CCHCHCH]* + 9.5 H2(g)", "rev-vdW-DF2": 7.41, "r²SCAN+rVV10": 7.82, "optB88-vdW": 7.38, "RPBE": 9.44, "range": "2.06 eV, 26% of their mean size (0.44 eV without RPBE)", "signs": "agree"}, "in_rev-vdW-DF2": {"bonded": "O to 2 Cu; C to 1 Cu (×3); C to 2 Cu", "bonds_to_the_slab_Å": {"O1–Cu(s)": [2.07, 2.1], "C2–Cu(s)": [2.08], "C3–Cu(s)": [1.97, 2.24], "C4–Cu(s)": [2.11], "C6–Cu(s)": [2.29]}, "own_bonds_Å": {"O1–C2": 1.34, "C2–C3": 1.46, "C3–C4": 1.46, "C4–H5": 1.09, "C4–C6": 1.45, "C6–H7": 1.09, "C2–C8": 1.45, "C6–C8": 1.42, "C8–H9": 1.09}, "bader_charge_e": -1.08, "bader_charges_e": {"O1": -1.08, "C2": 0.51, "C3": -0.31, "C4": -0.15, "H5": 0.06, "C6": -0.12, "H7": 0.06, "C8": -0.11, "H9": 0.06}, "work_function_eV": {"clean": 5.02, "with_it": 4.74}, "d_band_centre_of_the_bonded_atoms_when_clean_eV": -2.44, "largest_move_of_a_slab_atom_Å": 0.24, "wavenumbers_cm-1": "80 131 152 170 266 310 370 481 582 622 633 687 709 774 792 901 995 1006 1058 1161 1188 1252 1322 1344 3060 3086 3103", "poses_and_their_eV_above_it_on_the_structures_mesh": [["O to 2 Cu; C to 1 Cu (×3); C to 2 Cu", 0.0], ["O to 2 Cu; C to 1 Cu (×2); C to 3 Cu", 0.03], ["O to 1 Cu; C to 2 Cu", 0.18]], "structure_Å": "O1 0.00 0.00 1.61; C2 -0.06 -1.33 1.79; C3 -1.24 -2.15 1.58; C4 -0.84 -3.49 1.99; H5 -1.53 -4.26 2.36; C6 0.57 -3.49 2.35; H7 1.06 -4.28 2.93; C8 1.05 -2.16 2.21; H9 2.00 -1.79 2.60; Cu(s) -1.33 0.55 0.08; Cu(s) 1.28 0.54 0.07; Cu(s) 0.01 -1.76 -0.24; Cu(s) -2.61 -1.72 0.22; Cu(s) -1.27 -4.00 -0.01; Cu(s) 1.27 -3.96 0.22"}, "run_times": ["a search for a fragment's poses with the learned potential PET-MAD (73 atoms): 951 s on 16 vCPUs (Intel Xeon).", "relaxations with a learned potential, and not DFT (73 atoms): 23 s on one shared H100.", "rev-vdW-DF2 relaxation of a slab, 6 runs (64 to 73 atoms): 33 to 308 s each on 16 vCPUs (AMD EPYC, Intel Xeon).", "rev-vdW-DF2 single point on a slab, with a search for lower electronic states, 4 runs (64 to 73 atoms): 22 to 385 s each on 16 vCPUs (AMD EPYC).", "r²SCAN+rVV10 single point on a slab, with a search for lower electronic states, 2 runs (64 to 73 atoms): 210 to 227 s each on 16 vCPUs (AMD EPYC).", "optB88-vdW single point on a slab, with a search for lower electronic states, 2 runs (64 to 73 atoms): 73 to 94 s each on 16 vCPUs (AMD EPYC, Intel Xeon).", "RPBE single point on a slab, with a search for lower electronic states, 2 runs (64 to 73 atoms): 50 to 87 s each on 16 vCPUs (AMD EPYC, Intel Xeon).", "rev-vdW-DF2 force constants of an adsorbate by finite differences in the DFT code, 2 runs (73 atoms): 399 to 432 s each on 16 vCPUs (AMD EPYC)."]}